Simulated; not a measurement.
{"formula": "La2GeBr2", "space_group": "P-3m1", "property": "spin–orbit splittings at the band edges", "method": {"name": "r²SCAN with spin–orbit coupling", "program": "dft", "known_error": "In our tests on 11 semiconductors with no atom heavier than tellurium, r²SCAN's split-off energies were typically 5% under the measured ones (in Carrier and Wei, arXiv:cond-mat/0403409), while its gaps are usually too narrow, and its spin splittings have had only one test against measurement (Sakano et al., arXiv:1205.3005)."}, "notes": ["The bands, and so the gap, were made self-consistent with spin–orbit coupling, with no atom moved.", "The crystal has an inversion, which with time reversal keeps every level twofold, so no band's spins are split."], "caution": "The crystal's structure or ground state is in some doubt; see the notes after the results.", "values": {"r²SCAN_gap_without_the_coupling_eV": 0.59, "r²SCAN_gap_with_the_coupling_eV": 0.54, "valence_top_at": "Γ", "conduction_bottom_at": "M", "valence_spin_splitting_meV": 0, "valence_spin_splitting_coefficient_α_eV_Å": 0, "conduction_spin_splitting_meV": 0, "conduction_spin_splitting_coefficient_α_eV_Å": 0}, "structure": {"cell": {"a": 4.416, "c": 9.852}, "sites": [["La", "2d", "1/3", "2/3", 0.1728], ["Ge", "1a", 0, 0, 0], ["Br", "2d", "1/3", "2/3", 0.6493]], "relaxed_in": "r²SCAN+rVV10", "starting_structure": "a calculated one, made by putting other elements into a structure from the Materials Project or the Crystallography Open Database and relaxing it with the learned potential PET-OMat"}, "ground_state": {"method": "r²SCAN+rVV10", "program": "dft", "energy_above_hull_meV_per_atom": 0, "magnetic_order": "none"}, "notes_on_the_results": {"notes": ["Without the coupling, neither edge is a threefold level that lies clear of the other bands, so no split-off energy is given.", "The remaining notes are on the crystal's structure and ground state.", "At its size, the gap in r²SCAN+rVV10 is typically 20 to 40% too narrow, by our tests, and can be under half the real one."]}, "run_times": {"this_property": ["r²SCAN single point, 2 runs (5 atoms): 3 s (75 k-points) and 4 s (243 k-points) on 4 vCPUs (AMD EPYC).", "r²SCAN single point with band energies, 2 runs (5 atoms, 196 k-points): 4 s (bands at 21 k-points) and 6 s (bands at 113 k-points) on 4 vCPUs (AMD EPYC).", "r²SCAN+SOC single point with band energies (5 atoms, 108 k-points, with a search for the band edges over many further k-points): 5 s on 16 vCPUs (AMD EPYC).", "Together these used 2.5 vCPU-minutes."]}}